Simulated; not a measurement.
{"formula": "Y2SnP", "space_group": "R-3m", "property": "optical response and colour of a metal", "method": {"name": "r²SCAN+rVV10", "program": "dft", "known_error": "In our tests on 21 metals, its reflectance near 633 nm missed the measured one by 4 percentage points in the median, but by 19 to 28 in copper, TiN and AuAl₂, and in an earlier test by 38 in VN."}, "notes": ["The spectrum is that of independent particles, without local fields or spin–orbit coupling. The free electrons' damping isn't calculated, but taken as 0.1 eV. The transitions between bands are smeared by 0.1 eV, and their lifetimes, which would smooth peaks and dips, are left out.", "A reflectance is a flat surface's at normal incidence, and the colour is that of its mirror reflection in daylight. They and ε are means over polarisations. The film is free-standing and has that mean ε, and the sunlight is AM1.5G. The sphere is far smaller than the wavelength, and a value for a range is a mean over photon energy. The dip is the lowest clear local minimum from 390 to 750 nm, and its place is only rough.", "The lowest plasmon is taken as the first energy at which ε₁ rises through zero with an ε₂ under 2, or under 5 if that zero is sharp. The strongest peak of energy loss can lie far higher. Over 8 eV ε₁ often grazes zero, so the plasmon can be many eV wide, and another zero could have counted. Its energy hasn't been tested against measurement."], "values": {"unscreened_plasma_energy_of_free_electrons_eV": 3.66, "least_unscreened_plasma_energy_over_polarisations_eV": 2.27, "polarisation_of_plasmon_and_onset": "across c", "lowest_plasmon_eV": 15.25, "interband_onset_eV": null, "reflectance_percent": {"450 nm": 40, "550 nm": 37, "633 nm": 48, "650 nm": 49}, "permittivity_at_633_nm": {"ε1": 0.76, "ε2": 11}, "dip_in_reflectance": {"wavelength_nm": 540, "reflectance_percent": 37}, "interband_ε2": {"0.5 eV": 9.6, "0.75 eV": 25, "1 eV": 28, "1.25 eV": 28, "1.5 eV": 15, "2 eV": 11, "3 eV": 10, "5 eV": 8.3}, "colour_CIELAB": {"L*": 70, "a*": 7, "b*": -1, "C*": 7}, "sunlight_absorbed_by_an_opaque_piece_percent": 50, "daylight_through_a_10_nm_film_percent": 40, "width_of_hyperbolic_range_eV": 0.0, "absorption_of_a_small_sphere_in_water_um2_per_um3": {"400 to 700 nm": 21, "700 to 1350 nm": 6.1}, "mean_interband_ε2_from_800_to_2500_nm": 23}, "structure": {"cell": {"a": 3.955, "c": 22.796}, "sites": [["Y", "6c", 0, 0, 0.2367], ["Sn", "3a", 0, 0, 0], ["P", "3b", 0, 0, 0.5]], "relaxed_in": "r²SCAN+rVV10", "starting_structure": "a calculated one from the Alexandria database"}, "ground_state": {"method": "r²SCAN+rVV10", "program": "dft", "energy_above_hull_meV_per_atom": 74, "magnetic_order": "none"}, "notes_on_the_results": {"notes": ["The free electrons' plasma energy is 3.66 eV (4.2 across c and 2.3 along c). The plasmon is given for light polarised across c, where the crystal conducts best. That polarisation's ε₁ first rises through zero at 0.67 eV, but with an ε₂ of 29 that is too damped to count as a plasmon. The lowest zero that is sharp, or has little loss, is the plasmon at 15.25 eV.", "Up to 8 eV, the mean ε₂ of the transitions between bands has a local peak of 30 at 1.1 eV. For light polarised across c, the ε₂ of the transitions between bands is already over 1 at 0.3 eV, the lowest energy that is looked at, so no onset is given. A clear window, in which it stays under 1 just above the plasmon, is looked for only where the plasmon lies under 5 eV.", "At 633 nm, by axis, ε is −3.3 + 9.1i across c and 8.9 + 15i along c. Depending on the polarisation, it reflects 50% across c and 44% along c, a contrast of 6 points.", "Between 0.5 and 5 eV, a small sphere of it in water absorbs with its most prominent peak at 2.12 eV, where its cross-section for each volume is 21 μm² per μm³ and ε is −1.1 + 7.6i for the polarisation that absorbs most. By 5 eV that cross-section has risen further, to 56. The sphere's plasmon needs ε₁ near −3.5 and a small ε₂.", "From 1.11 eV to 2.17 eV, ε₁ is negative for one polarisation and positive for another, and that is the widest of several such stretches. But to count as hyperbolic it has to be larger in size than ε₂ in both, and no such range is 0.05 eV wide. Within that stretch it comes nearest at 1.56 eV, where ε is −12 + 15i across c and 9.4 + 10i along c."]}, "run_times": {"this_property": ["r²SCAN+rVV10 single point with independent-particle optics (4 atoms, 722 k-points, 361-point k-mesh for the optics, 61 bands, k·p interpolation between the k-points): 34 s on 4 vCPUs (AMD EPYC)."]}}